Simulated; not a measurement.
{"formula": "C8H20N22O6", "space_group": "P-1", "property": "relaxed structure and formation energy", "method": {"name": "r²SCAN+rVV10", "program": "dft", "known_error": "On molecular and organic crystals with hydrogen in our tests, none with a Hubbard U, it put 14 formation energies 0.1 eV per atom below their measured enthalpies, and made volumes 5% too small, on average. Its competing phases and elements may have used any of our builds. Put on one zero, their energies agreed within 0.13 meV per atom in nine of ten, but about one magnetic run in fifty ended in another state."}, "notes": ["The hull is built from a list of measured and predicted phases of these elements, in the same method. Most of those were relaxed by a learned potential and then loosely by DFT, which in a few left the potential's cell as it was.", "The formation energy leaves out zero-point energy, which matters with so much hydrogen, and in our tests those of compounds rich in N–H bonds lay 0.06 to 0.19 eV per atom below their measured enthalpies.", "The cohesive energy is relative to free atoms, and not to free molecules.", "An organic compound can lie far above the hull and still keep, since its bonds change only over high barriers.", "The groups are judged by their atoms' distances, and leave out bonds to metals.", "A label such as C1 counts that element's sites, in the structure's order.", "The formation energy is relative to graphite, H₂ molecules, O₂ molecules and N₂ molecules.", "Our list of phases has no other structure of this formula, so none was compared.", "In a crystal of molecules, the gap in r²SCAN+rVV10 was typically 35 to 45% narrower than by G₀W₀ in our tests."], "structure": {"cell": {"a": 6.355, "b": 7.823, "c": 10.07, "alpha": 87.91, "beta": 77.72, "gamma": 84.05}, "sites": [["C", "2i", 0.0189, 0.159, 0.117], ["C", "2i", 0.025, 0.5817, 0.9699], ["C", "2i", 0.1676, 0.8008, 0.529], ["C", "2i", 0.2583, 0.4849, 0.4797], ["H", "2i", -0.0017, 0.7982, 0.5798], ["H", "2i", 0.0108, 0.9164, 0.1936], ["H", "2i", 0.19, 0.9149, 0.4648], ["H", "2i", 0.2594, 0.0067, 0.1767], ["H", "2i", 0.2685, 0.7975, 0.6038], ["H", "2i", 0.3238, 0.8568, 0.835], ["H", "2i", 0.3987, 0.3007, 0.9263], ["H", "2i", 0.3996, 0.3793, 0.0776], ["H", "2i", 0.4078, 0.1718, 0.3249], ["H", "2i", 0.4659, 0.0126, 0.6639], ["O", "2i", 0.1917, 0.2503, 0.7755], ["O", "2i", 0.3282, 0.1686, 0.5678], ["O", "2i", 0.471, 0.0663, 0.2741], ["N", "2i", 0.1064, 0.0122, 0.159], ["N", "2i", 0.1284, 0.2928, 0.0606], ["N", "2i", 0.1895, 0.7933, 0.8823], ["N", "2i", 0.211, 0.4473, 0.6151], ["N", "2i", 0.2184, 0.6322, 0.9359], ["N", "2i", 0.2351, 0.6529, 0.4428], ["N", "2i", 0.2452, 0.2859, 0.6512], ["N", "2i", 0.278, 0.6656, 0.3067], ["N", "2i", 0.3172, 0.3948, 0.365], ["N", "2i", 0.3263, 0.5111, 0.2623], ["N", "2i", 0.3532, 0.2821, 0.0287]], "relaxed_in": "r²SCAN+rVV10", "before_relaxation": {"source": "a measured one from the Crystallography Open Database", "space_group": "P-1", "cell": {"a": 6.492, "b": 7.93, "c": 10.153, "alpha": 87.07, "beta": 77.44, "gamma": 84.28}, "sites": [["C", "2i", 0.0226, 0.1611, 0.1158], ["C", "2i", 0.024, 0.5825, 0.9696], ["C", "2i", 0.1677, 0.7938, 0.5253], ["C", "2i", 0.2589, 0.4823, 0.4772], ["H", "2i", 0.02, 0.793, 0.5672], ["H", "2i", 0.028, 0.934, 0.1892], ["H", "2i", 0.184, 0.893, 0.471], ["H", "2i", 0.245, 0.017, 0.1666], ["H", "2i", 0.249, 0.793, 0.593], ["H", "2i", 0.296, 0.849, 0.8386], ["H", "2i", 0.389, 0.3, 0.9376], ["H", "2i", 0.389, 0.372, 0.0692], ["H", "2i", 0.419, 0.159, 0.321], ["H", "2i", 0.473, 0.004, 0.673], ["O", "2i", 0.1845, 0.2473, 0.7737], ["O", "2i", 0.323, 0.1698, 0.5678], ["O", "2i", 0.4786, 0.0682, 0.2723], ["N", "2i", 0.1106, 0.0165, 0.1575], ["N", "2i", 0.1278, 0.2946, 0.0592], ["N", "2i", 0.1816, 0.794, 0.881], ["N", "2i", 0.2072, 0.4438, 0.6133], ["N", "2i", 0.2129, 0.6327, 0.9343], ["N", "2i", 0.237, 0.648, 0.4404], ["N", "2i", 0.2398, 0.2848, 0.6497], ["N", "2i", 0.2837, 0.6632, 0.3045], ["N", "2i", 0.3205, 0.3938, 0.3649], ["N", "2i", 0.3331, 0.5111, 0.2609], ["N", "2i", 0.3503, 0.2852, 0.0256]]}}, "values": {"formation_energy_eV_per_atom": -0.116, "energy_above_hull_meV_per_atom": 346, "cohesive_energy_eV_per_atom": 4.24, "band_gap_eV": 3.06, "gap_is_direct": false, "least_direct_gap_eV": 3.11, "density_g_per_cm3": 1.78, "volume_Å3_per_atom": 8.69, "magnetic_order": "none", "covalent_groups_of_non_metals_per_formula_unit": {"C4H10N10": 1, "C2H3N6O2": 2, "H2O": 2}, "dimensions_of_bonding": 0, "is_polar": false, "nearest_neighbours_Å": {"H–O": 0.98, "H–N": 1.02, "C–H": 1.09, "O–N": 1.25, "N–N": 1.29, "C–N": 1.3}, "neighbours": {"C1 and C4": "3 N at 1.32 to 1.36 Å", "C2": "2 N at 1.30 and 1.38 Å and 1 C at 1.43 Å", "C3": "3 H at 1.09 Å and 1 N at 1.45 Å", "H1, H3 and H5": "1 C at 1.09 Å", "H2 and H4": "1 N at 1.02 Å, facing 1 O at 1.90 to 1.93 Å (N–H···O 153 to 168°)", "H6": "1 N at 1.05 Å, facing 1 O at 1.67 Å (N–H···O 166°)", "H7": "1 N at 1.02 Å, facing 1 O at 2.28 Å (N–H···O 124°)", "H8": "1 N at 1.02 Å, facing 1 N at 2.10 Å (N–H···N 142°)", "H9": "1 O at 0.99 Å, facing 1 N at 1.81 Å (O–H···N 162°)", "H10": "1 O at 0.98 Å, facing 1 O at 1.80 Å (O–H···O 173°)", "O1 and O2": "1 N at 1.25 to 1.26 Å", "O3": "2 H at 0.98 and 0.99 Å (108° apart)", "N1": "2 H at 1.02 Å (120° apart) and 1 C at 1.32 Å", "N2 and N6": "2 C at 1.35 to 1.45 Å and 1 N at 1.34 to 1.39 Å", "N3": "1 H at 1.05 Å, 1 C at 1.34 Å and 1 N at 1.36 Å (C–N–N 112°)", "N4, N5 and N9": "1 N at 1.31 to 1.36 Å and 1 C at 1.30 to 1.36 Å (N–N–C 105 to 117°)", "N7": "2 O at 1.25 and 1.26 Å and 1 N at 1.31 Å", "N8 and N10": "2 N at 1.29 to 1.35 Å (106 to 112° apart)", "N11": "2 H at 1.02 Å (109° apart) and 1 N at 1.39 Å"}, "lowest_mixture_of_other_formulas": [{"formula": "NH4CH2O2N", "space_group": "Ibam", "share_of_atoms": 0.589, "formation_energy_eV_per_atom": -0.731, "structure_is_from": "the Materials Project"}, {"formula": "N2", "space_group": "P4_2/mnm", "share_of_atoms": 0.25, "formation_energy_eV_per_atom": -0.047, "structure_is_from": "the Materials Project"}, {"formula": "C3H6N6", "space_group": "P2_1/c", "share_of_atoms": 0.089, "formation_energy_eV_per_atom": -0.23}, {"formula": "C", "share_of_atoms": 0.071}], "energy_above_that_mixture_meV_per_atom": 346}, "measured": ["Measured at 173 K: a = 6.492 Å, b = 7.930 Å, c = 10.153 Å, α = 87.07°, β = 77.44° and γ = 84.28° (Journal of Materials Chemistry A, 2015; COD 7235812). The relaxed volume is 4.1% smaller. In the measured cell, the relaxed fractional coordinates put every atom but H within 0.07 Å of its measured place, and every H within 0.20 Å. A measured place of H is often rough, above all where it was found with X-rays, which hardly see H and put it too near the atom that it is bonded to."], "notes_on_the_results": {"notes": ["DFT reaches this structure both by itself and after a learned potential has taken the relaxation's first steps. No distortion of lower symmetry was looked for, except any that an order of spins or orbitals brings, so the crystal may be unstable against one.", "The strongest bonds, judged by their lengths, form separate C₄H₁₀N₁₀, C₂H₃O₂N₆ and H₂O groups, and the shortest contact between those is H–O at 1.67 Å. Between atoms other than H it is O–N at 2.69 Å.", "No moments survive from a start with parallel spins.", "The band gap is indirect, from the zone-boundary point k = (0, 0, 0.5) to the zone-boundary point k = (0.5, 0.5, 0). The least direct gap lies at the zone-boundary point k = (0.5, 0, 0.5). Here k is in the reciprocal axes of the conventional cell."]}, "run_times": {"relaxation_and_ground_state": ["The learned potential PET-MAD, first guess at the structure, which DFT may not use (56 atoms): 44 s on 4 vCPUs (Intel Xeon).", "r²SCAN+rVV10 single point, 2 runs (56 atoms, spin-polarised): 12 s (18 k-points) and 21 s (24 k-points) on 16 vCPUs (Intel Xeon).", "r²SCAN+rVV10 relaxation, 3 runs (56 atoms): from 31 s (90 k-points, 2 steps) to 56 s (18 k-points, 14 steps) on 16 vCPUs (Intel Xeon), summing to 2.1 min.", "r²SCAN+rVV10 single point with band energies, 3 runs (56 atoms, 24 k-points): from 7 s (bands at 15 k-points) to 27 s (bands at 82 k-points) on 16 vCPUs, summing to 51 s.", "Together these used 58 vCPU-minutes."]}}